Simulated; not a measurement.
{"formula": "PtGaF6", "space_group": "P-1", "property": "electric field gradients and quadrupole couplings", "method": {"name": "r²SCAN", "program": "dft", "known_error": "In our tests on 74 crystals, none a known magnet or with a U, 83 quadrupole couplings lay typically 10% from the measured ones, but small ones can be far off, and in four salts with nearly degenerate d orbitals Fe's Mössbauer splittings were mostly 1.6 to 3 times too large."}, "notes": ["The gradients are for atoms at rest. Vzz is the tensor's principal value of largest size. A coupling is the size of eQVzz/h, for the isotope's tabulated quadrupole moment Q (Stone, IAEA, INDC(NDS)-0833, 2021). A site's number counts its element's sites in the structure's order.", "Spin–orbit coupling is left out, which can move the gradients at and beside Pt. In our tests it moved some heavy elements' by next to nothing, and Bi's in Bi₂Se₃ by over half.", "The gradients are those of the magnetic state, whose order, uneven filling of the orbitals or slight distortion can give a site a gradient or an asymmetry that the structure's symmetry forbids. Where it makes a site's atoms differ, the largest is given. An NQR line leaves out the hyperfine field of that order, which would split it.", "The remaining notes are on the crystal's structure and ground state.", "With spin–orbit coupling a gap in r²SCAN is usually too narrow, so it needn't be nearer the real one than the gap without.", "The magnetic orders were compared without spin–orbit coupling, which is strong on Pt, and can change which is lowest.", "r²SCAN can choose the wrong magnetic order, or give one to a crystal that really has none."], "caution": "The crystal's structure or ground state is in some doubt; see the notes after the results.", "values": {"sites": {"Pt": {"Vzz_1e21_V_per_m2": null}, "Ga": {"Vzz_1e21_V_per_m2": -8.64, "asymmetry": 0.07, "Vzz_axis": "towards a neighbouring F", "isotope": "69Ga", "quadrupole_coupling_size_MHz": 35.7, "highest_NQR_line_MHz": 17.9}, "F1": {"Vzz_1e21_V_per_m2": 19.9, "asymmetry": 0.32}, "F2": {"Vzz_1e21_V_per_m2": 19.4, "asymmetry": 0.32}, "F3": {"Vzz_1e21_V_per_m2": 14.6, "asymmetry": 0.36}}}, "structure": {"cell": {"a": 4.914, "b": 4.977, "c": 5.329, "alpha": 63.29, "beta": 89.6, "gamma": 61.48}, "sites": [["Pt", "1a", 0, 0, 0], ["Ga", "1f", 0.5, 0, 0.5], ["F", "2i", 0.1113, 0.1487, 0.2511], ["F", "2i", 0.2488, 0.1578, 0.7414], ["F", "2i", 0.4323, 0.4422, 0.2762]], "relaxed_in": "r²SCAN", "starting_structure": "a calculated one from the Alexandria database"}, "ground_state": {"method": "r²SCAN", "program": "dft", "energy_above_hull_meV_per_atom": 54, "magnetic_order": "antiferromagnetic"}, "notes_on_the_results": {"notes": ["In 10²¹ V/m², Vzz comes out as −17.7 (asymmetry 0.03) at Pt. That isn't given as a value, since it's what is left of large parts that cancel, on which our codes have disagreed.", "By Löwdin's projections, Ga's p orbital along the axis of Vzz holds 0.37 electrons, and the two across it 0.36 each on average. These counts move charge from anions to cations, so they compare only between sites with like neighbours, and to about 0.03 electron. In our tests an imbalance of under 0.2 electron followed the gradient poorly.", "The remaining notes are on the crystal's structure and ground state.", "Without a U, the gap in r²SCAN of a compound with moments on an open d shell can be several times too narrow."]}, "run_times": {"this_property": ["r²SCAN single point with electric field gradients (16 atoms, 192 k-points, spin-polarised): 18 s on 16 vCPUs (AMD EPYC).", "r²SCAN single point (16 atoms, 192 k-points, spin-polarised): 26 s on 16 vCPUs (AMD EPYC).", "Together these used 12 vCPU-minutes."]}}